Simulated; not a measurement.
{"formula": "LiZnCrF6", "space_group": "P-31c", "property": "band gap", "method": {"name": "HSE06, without phonons or spin–orbit coupling", "program": "dft", "known_error": "In our tests on 44 magnetic insulators of 3d metals, HSE06 missed the measured gap, mostly an edge of absorption, by 0.7 eV on average, and was usually too wide."}, "notes": ["HSE06's band edges were sought on its k-mesh, at points where the ground state's bands lie at or near their edges, and where its own levels pointed to a narrower gap. So a place that symmetry doesn't fix is usually taken from those bands, and is only rough.", "Excitations within a partly filled d shell can absorb light far below this gap.", "Coordinates of k are in the reciprocal axes of the conventional cell.", "The remaining notes are on the crystal's structure and ground state.", "r²SCAN+U can choose the wrong magnetic order, or give one to a crystal that really has none."], "caution": "The crystal's structure or ground state is in some doubt; see the notes after the results.", "values": {"band_gap_eV": 5.71, "gap_type": "direct", "valence_top_at": "near k = (0.54, −0.25, 0.34)", "conduction_bottom_at": "near k = (0.54, −0.25, 0.34)", "least_direct_gap_eV": 5.71, "sizes_of_the_largest_moments_within_atomic_spheres_μB": {"Cr": 2.44}}, "structure": {"cell": {"a": 4.956, "c": 8.89}, "sites": [["Li", "2c", "1/3", "2/3", 0.25], ["Zn", "2b", 0, 0, 0], ["Cr", "2d", "2/3", "1/3", 0.25], ["F", "12i", 0.0115, 0.345, 0.6309]], "relaxed_in": "r²SCAN+U (U = 1 eV on Cr)", "starting_structure": "a guess, made by putting other elements into another crystal's structure, and relaxing or resizing it with learned potentials"}, "ground_state": {"method": "r²SCAN+U", "program": "dft", "energy_above_hull_meV_per_atom": 0, "band_gap_eV": 3.96, "magnetic_order": "ferromagnetic", "kind_of_order_is_decided_in_this_method": false}, "notes_on_the_results": {"notes": ["Both edges belong to the majority spin.", "The conduction bands are as low at a point near k = (0.67, −0.33, 0.3), to within 0.01 eV.", "The remaining notes are on the crystal's structure and ground state.", "The magnetic order is undecided, since the lowest states are too close to rank with confidence.", "The gap depends on the order: in r²SCAN+U and on the same k-points, another state, with opposed spins and no net moment, has a gap that is 0.10 eV wider."]}, "run_times": {"this_property": ["HSE06 single point with band energies (18 atoms, 48 k-points, bands at 6 k-points, spin-polarised): 48 s on 16 vCPUs (Intel Xeon)."]}}